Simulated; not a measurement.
{"series": "A free film of polar orthorhombic (Pca2₁) Hf0.5Zr0.5O2 with (111) faces, 5 layers of cations thick, at its crystal's own lattice, with n × (H2O taken up) on each face of the cell", "what_changes": "the number n", "about": "These values are gathered from the members' own records, and the series may have further members that aren't given here. A pair of members is compared in the methods that have both. The methods disagree on it if two put it in opposite orders, each by more than any stated margin, and it's otherwise too close to tell if one is within that margin. Signs are counted likewise. A percentage is null where the mean size is within the margin. Agreement between methods doesn't show that they're right.", "quantities": [{"quantity": "the film's energy over the compound's usual crystal, against free H2O at 0 K, in meV per cation", "methods_and_checks": ["Single points, in VASP unless another code is named, on r²SCAN+rVV10 structures that the learned potential PET-MAD searched, at 0 K with static nuclei. One-shot HSE06 is HSE06's energy and levels on r²SCAN+rVV10's orbitals, without self-consistency. r²SCAN+rVV10's adsorption energies of water, with no vibrations, against 10 heats measured on oxides' powders: 39% off on average (our mark is 25%), and 10 are too large in size; the changes between them are 59% off (mark 50%), and 26 of 33 go the right way. This missed our marks. r²SCAN+rVV10's adsorption energies of water and ammonia, with no vibrations, against 6 from thermal desorption off single faces of TiO2 and MgO: 24% off on average (our mark is 25%), and 5 are too large in size; the changes between them are 40% off (mark 50%), and 6 of 6 go the right way. This met our marks. r²SCAN+rVV10's surface energies with water, against 7 measured on powders: 62% off on average (our mark is 25%), and 0 are too large in size; the changes between them are 92% off (mark 50%), and 13 of 17 go the right way. This missed our marks. A search with twice the effort, from another seed, found a lower form, by over 0.02 J/m², in 3 of 34 films with an ending or moved ions that keep their phase. The largest gain was 0.09 J/m², or 8% of their mean surface energy. The records give the forms so found, but a film with no such start may have missed as much."], "members": [{"member": "n = 1", "note": "Its faces have over 11 μC/cm² of uncancelled charge.", "r²SCAN+rVV10": 337.6, "r²SCAN": 296.6, "PBEsol": 279.1, "LDA": 292.7, "one-shot HSE06": 287.7}, {"member": "n = 2", "note": "Its faces have over 11 μC/cm² of uncancelled charge.", "r²SCAN+rVV10": 204.6, "r²SCAN": 180.1, "PBEsol": 159.7, "LDA": 129.1, "one-shot HSE06": 188.9}, {"member": "n = 3", "note": "Its faces have over 11 μC/cm² of uncancelled charge.", "r²SCAN+rVV10": 78.6, "r²SCAN": 68.4, "PBEsol": 56.3, "LDA": -10.7, "one-shot HSE06": 96.2}, {"member": "n = 4", "note": "Its faces have over 11 μC/cm² of uncancelled charge. Some of its molecules are on no cation, and its levels depend on how those are turned, so they aren't compared.", "r²SCAN+rVV10": -11.1, "r²SCAN": -7.5, "PBEsol": -23.8, "LDA": -125.4, "one-shot HSE06": 36.8}, {"member": "n = 5", "note": "Its faces have over 11 μC/cm² of uncancelled charge. Some of its molecules are on no cation, and its levels depend on how those are turned, so they aren't compared.", "r²SCAN+rVV10": -85.0, "r²SCAN": -69.3, "PBEsol": -91.3, "LDA": -225.9, "one-shot HSE06": -10.3}, {"member": "n = 6", "note": "Its faces have over 11 μC/cm² of uncancelled charge. Some of its molecules are on no cation, and its levels depend on how those are turned, so they aren't compared.", "r²SCAN+rVV10": -162.8, "r²SCAN": -134.3, "PBEsol": -164.4, "LDA": -332.8, "one-shot HSE06": -59.5}], "agreement": {"margin": 3.0, "all methods": {"on_each_member's_sign": {"agree": 4, "disagree": 2}, "on_each_pair's_order": {"agree": 15, "disagree": 0}}, "r²SCAN against r²SCAN+rVV10": {"on_each_member's_sign": {"agree": 6, "disagree": 0}, "on_each_pair's_order": {"agree": 15, "disagree": 0}, "mean_difference": -4.65, "mean_absolute_difference_as_percent_of_the_mean_size": 14.0, "mean_absolute_difference_in_changes_between_members_as_percent_of_their_mean_size": 13.9}, "PBEsol against r²SCAN+rVV10": {"on_each_member's_sign": {"agree": 6, "disagree": 0}, "on_each_pair's_order": {"agree": 15, "disagree": 0}, "mean_difference": -24.4, "mean_absolute_difference_as_percent_of_the_mean_size": 16.6, "mean_absolute_difference_in_changes_between_members_as_percent_of_their_mean_size": 11.8}, "LDA against r²SCAN+rVV10": {"on_each_member's_sign": {"agree": 5, "disagree": 1}, "on_each_pair's_order": {"agree": 15, "disagree": 0}, "mean_difference": -106.0, "mean_absolute_difference_as_percent_of_the_mean_size": 72.2, "mean_absolute_difference_in_changes_between_members_as_percent_of_their_mean_size": 24.5}, "one-shot HSE06 against r²SCAN+rVV10": {"on_each_member's_sign": {"agree": 5, "disagree": 1}, "on_each_pair's_order": {"agree": 15, "disagree": 0}, "mean_difference": 29.7, "mean_absolute_difference_as_percent_of_the_mean_size": 35.1, "mean_absolute_difference_in_changes_between_members_as_percent_of_their_mean_size": 30.8}}}, {"quantity": "the film's gap, in eV", "methods_and_checks": ["Single points, in VASP unless another code is named, on r²SCAN+rVV10 structures that the learned potential PET-MAD searched, at 0 K with static nuclei. One-shot HSE06 is HSE06's energy and levels on r²SCAN+rVV10's orbitals, without self-consistency. The crystals' ionisation energies in HSE06, one-shot or self-consistent, against 9 from photoemission on oxides and GaN: 7% off on average (our mark is 10%), and 3 are too large in size; the changes between them are 71% off (mark 50%), and 24 of 27 go the right way. This missed our marks. A search with twice the effort, from another seed, found a lower form, by over 0.02 J/m², in 3 of 34 films with an ending or moved ions that keep their phase. The largest gain was 0.09 J/m², or 8% of their mean surface energy. The records give the forms so found, but a film with no such start may have missed as much. With hydrogen on the faces, the levels depend on which of several nearly tied arrangements is lowest. In 33 of our first 94 watered films with several forms, those within 0.1 eV of each other differed by over 0.5 eV in the vacuum's step, and by up to 1.9 eV, or 30% of an ionisation energy. One-shot gaps are wider than self-consistent ones by 10% in TiO2, 32% in CeO2, and within 5% of them in our other compounds that had both."], "members": [{"member": "n = 1", "note": "Its faces have over 11 μC/cm² of uncancelled charge.", "r²SCAN+rVV10": 3.27, "one-shot HSE06": 4.5}, {"member": "n = 2", "note": "Its faces have over 11 μC/cm² of uncancelled charge.", "r²SCAN+rVV10": 3.38, "one-shot HSE06": 4.64}, {"member": "n = 3", "note": "Its faces have over 11 μC/cm² of uncancelled charge.", "r²SCAN+rVV10": 3.64, "one-shot HSE06": 4.89}, {"member": "n = 4", "note": "Its faces have over 11 μC/cm² of uncancelled charge. Some of its molecules are on no cation, and its levels depend on how those are turned, so they aren't compared."}, {"member": "n = 5", "note": "Its faces have over 11 μC/cm² of uncancelled charge. Some of its molecules are on no cation, and its levels depend on how those are turned, so they aren't compared."}, {"member": "n = 6", "note": "Its faces have over 11 μC/cm² of uncancelled charge. Some of its molecules are on no cation, and its levels depend on how those are turned, so they aren't compared."}], "agreement": {"margin": 0.05, "one-shot HSE06 against r²SCAN+rVV10": {"on_each_member's_sign": {"agree": 3, "disagree": 0}, "on_each_pair's_order": {"agree": 3, "disagree": 0}, "mean_difference": 1.25, "mean_absolute_difference_as_percent_of_the_mean_size": 36.3, "mean_absolute_difference_in_changes_between_members_as_percent_of_their_mean_size": 8.1}}}, {"quantity": "the energy of the change from the bare film, against free H2O at 0 K, in eV for each (H2O taken up)", "methods_and_checks": ["Single points, in VASP unless another code is named, on r²SCAN+rVV10 structures that the learned potential PET-MAD searched, at 0 K with static nuclei. One-shot HSE06 is HSE06's energy and levels on r²SCAN+rVV10's orbitals, without self-consistency. r²SCAN+rVV10's adsorption energies of water, with no vibrations, against 10 heats measured on oxides' powders: 39% off on average (our mark is 25%), and 10 are too large in size; the changes between them are 59% off (mark 50%), and 26 of 33 go the right way. This missed our marks. r²SCAN+rVV10's adsorption energies of water and ammonia, with no vibrations, against 6 from thermal desorption off single faces of TiO2 and MgO: 24% off on average (our mark is 25%), and 5 are too large in size; the changes between them are 40% off (mark 50%), and 6 of 6 go the right way. This met our marks. r²SCAN+rVV10's surface energies with water, against 7 measured on powders: 62% off on average (our mark is 25%), and 0 are too large in size; the changes between them are 92% off (mark 50%), and 13 of 17 go the right way. This missed our marks. A search with twice the effort, from another seed, found a lower form, by over 0.02 J/m², in 3 of 34 films with an ending or moved ions that keep their phase. The largest gain was 0.09 J/m², or 8% of their mean surface energy. The records give the forms so found, but a film with no such start may have missed as much."], "members": [{"member": "n = 1", "note": "Its faces have over 11 μC/cm² of uncancelled charge.", "r²SCAN+rVV10": -1.721, "r²SCAN": -1.585, "PBEsol": -1.587, "LDA": -2.011, "one-shot HSE06": -1.453}, {"member": "n = 2", "note": "Its faces have over 11 μC/cm² of uncancelled charge.", "r²SCAN+rVV10": -1.525, "r²SCAN": -1.375, "PBEsol": -1.39, "LDA": -1.823, "one-shot HSE06": -1.221}, {"member": "n = 3", "note": "Its faces have over 11 μC/cm² of uncancelled charge.", "r²SCAN+rVV10": -1.437, "r²SCAN": -1.289, "PBEsol": -1.272, "LDA": -1.682, "one-shot HSE06": -1.123}, {"member": "n = 4", "note": "Its faces have over 11 μC/cm² of uncancelled charge. Some of its molecules are on no cation, and its levels depend on how those are turned, so they aren't compared.", "r²SCAN+rVV10": -1.302, "r²SCAN": -1.157, "PBEsol": -1.154, "LDA": -1.548, "one-shot HSE06": -0.991}, {"member": "n = 5", "note": "Its faces have over 11 μC/cm² of uncancelled charge. Some of its molecules are on no cation, and its levels depend on how those are turned, so they aren't compared.", "r²SCAN+rVV10": -1.189, "r²SCAN": -1.049, "PBEsol": -1.058, "LDA": -1.439, "one-shot HSE06": -0.887}, {"member": "n = 6", "note": "Its faces have over 11 μC/cm² of uncancelled charge. Some of its molecules are on no cation, and its levels depend on how those are turned, so they aren't compared.", "r²SCAN+rVV10": -1.121, "r²SCAN": -0.982, "PBEsol": -1.004, "LDA": -1.378, "one-shot HSE06": -0.821}], "agreement": {"margin": 0.03, "all methods": {"on_each_member's_sign": {"agree": 6, "disagree": 0}, "on_each_pair's_order": {"agree": 15, "disagree": 0}}, "r²SCAN against r²SCAN+rVV10": {"on_each_member's_sign": {"agree": 6, "disagree": 0}, "on_each_pair's_order": {"agree": 15, "disagree": 0}, "mean_difference": 0.143, "mean_absolute_difference_as_percent_of_the_mean_size": 10.3, "mean_absolute_difference_in_changes_between_members_as_percent_of_their_mean_size": 2.5}, "PBEsol against r²SCAN+rVV10": {"on_each_member's_sign": {"agree": 6, "disagree": 0}, "on_each_pair's_order": {"agree": 15, "disagree": 0}, "mean_difference": 0.138, "mean_absolute_difference_as_percent_of_the_mean_size": 10.0, "mean_absolute_difference_in_changes_between_members_as_percent_of_their_mean_size": 7.0}, "LDA against r²SCAN+rVV10": {"on_each_member's_sign": {"agree": 6, "disagree": 0}, "on_each_pair's_order": {"agree": 15, "disagree": 0}, "mean_difference": -0.264, "mean_absolute_difference_as_percent_of_the_mean_size": 19.1, "mean_absolute_difference_in_changes_between_members_as_percent_of_their_mean_size": 9.8}, "one-shot HSE06 against r²SCAN+rVV10": {"on_each_member's_sign": {"agree": 6, "disagree": 0}, "on_each_pair's_order": {"agree": 15, "disagree": 0}, "mean_difference": 0.3, "mean_absolute_difference_as_percent_of_the_mean_size": 21.7, "mean_absolute_difference_in_changes_between_members_as_percent_of_their_mean_size": 6.4}}}, {"quantity": "the vacuum's level beside the polarisation's negative face, over that beside its positive one, in eV", "methods_and_checks": ["Single points, in VASP unless another code is named, on r²SCAN+rVV10 structures that the learned potential PET-MAD searched, at 0 K with static nuclei. One-shot HSE06 is HSE06's energy and levels on r²SCAN+rVV10's orbitals, without self-consistency. It hasn't been checked against measurements. A search with twice the effort, from another seed, found a lower form, by over 0.02 J/m², in 3 of 34 films with an ending or moved ions that keep their phase. The largest gain was 0.09 J/m², or 8% of their mean surface energy. The records give the forms so found, but a film with no such start may have missed as much. With hydrogen on the faces, the levels depend on which of several nearly tied arrangements is lowest. In 33 of our first 94 watered films with several forms, those within 0.1 eV of each other differed by over 0.5 eV in the vacuum's step, and by up to 1.9 eV, or 30% of an ionisation energy."], "members": [{"member": "n = 1", "note": "Its faces have over 11 μC/cm² of uncancelled charge.", "r²SCAN+rVV10": 1.74, "r²SCAN": 1.74, "PBEsol": 1.6, "LDA": 1.61}, {"member": "n = 2", "note": "Its faces have over 11 μC/cm² of uncancelled charge.", "r²SCAN+rVV10": 1.43, "r²SCAN": 1.44, "PBEsol": 1.3, "LDA": 1.31}, {"member": "n = 3", "note": "Its faces have over 11 μC/cm² of uncancelled charge.", "r²SCAN+rVV10": 1.8, "r²SCAN": 1.8, "PBEsol": 1.62, "LDA": 1.64}], "agreement": {"margin": 0.05, "all methods": {"on_each_member's_sign": {"agree": 3, "disagree": 0}, "on_each_pair's_order": {"agree": 2, "disagree": 0, "too_close_to_tell": 1}}, "r²SCAN against r²SCAN+rVV10": {"on_each_member's_sign": {"agree": 3, "disagree": 0}, "on_each_pair's_order": {"agree": 3, "disagree": 0}, "mean_difference": 0.00333, "mean_absolute_difference_as_percent_of_the_mean_size": 0.2, "mean_absolute_difference_in_changes_between_members_as_percent_of_their_mean_size": 2.7}, "PBEsol against r²SCAN+rVV10": {"on_each_member's_sign": {"agree": 3, "disagree": 0}, "on_each_pair's_order": {"agree": 2, "disagree": 0, "too_close_to_tell": 1}, "mean_difference": -0.15, "mean_absolute_difference_as_percent_of_the_mean_size": 9.1, "mean_absolute_difference_in_changes_between_members_as_percent_of_their_mean_size": 13.5}, "LDA against r²SCAN+rVV10": {"on_each_member's_sign": {"agree": 3, "disagree": 0}, "on_each_pair's_order": {"agree": 2, "disagree": 0, "too_close_to_tell": 1}, "mean_difference": -0.137, "mean_absolute_difference_as_percent_of_the_mean_size": 8.2, "mean_absolute_difference_in_changes_between_members_as_percent_of_their_mean_size": 10.8}}}, {"quantity": "the polar shift in the film's middle, as a percentage of the crystal's", "methods_and_checks": ["Single points, in VASP unless another code is named, on r²SCAN+rVV10 structures that the learned potential PET-MAD searched, at 0 K with static nuclei. One-shot HSE06 is HSE06's energy and levels on r²SCAN+rVV10's orbitals, without self-consistency. It hasn't been checked against measurements. A search with twice the effort, from another seed, found a lower form, by over 0.02 J/m², in 3 of 34 films with an ending or moved ions that keep their phase. The largest gain was 0.09 J/m², or 8% of their mean surface energy. The records give the forms so found, but a film with no such start may have missed as much. With hydrogen on the faces, the levels depend on which of several nearly tied arrangements is lowest. In 33 of our first 94 watered films with several forms, those within 0.1 eV of each other differed by over 0.5 eV in the vacuum's step, and by up to 1.9 eV, or 30% of an ionisation energy."], "members": [{"member": "n = 1", "note": "Its faces have over 11 μC/cm² of uncancelled charge.", "r²SCAN+rVV10": 71.0}, {"member": "n = 2", "note": "Its faces have over 11 μC/cm² of uncancelled charge.", "r²SCAN+rVV10": 74.0}, {"member": "n = 3", "note": "Its faces have over 11 μC/cm² of uncancelled charge.", "r²SCAN+rVV10": 73.0}, {"member": "n = 4", "note": "Its faces have over 11 μC/cm² of uncancelled charge. Some of its molecules are on no cation, and its levels depend on how those are turned, so they aren't compared.", "r²SCAN+rVV10": 74.0}, {"member": "n = 5", "note": "Its faces have over 11 μC/cm² of uncancelled charge. Some of its molecules are on no cation, and its levels depend on how those are turned, so they aren't compared.", "r²SCAN+rVV10": 74.0}, {"member": "n = 6", "note": "Its faces have over 11 μC/cm² of uncancelled charge. Some of its molecules are on no cation, and its levels depend on how those are turned, so they aren't compared.", "r²SCAN+rVV10": 75.0}]}]}